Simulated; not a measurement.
{"formula": "LiMnCrO4", "space_group": "Imma", "property": "refractive index and optical absorption", "method": {"name": "r²SCAN+U by independent particles, moved to HSE06's gap, without excitons, local fields, phonons or spin–orbit coupling", "program": "dft", "known_error": "We have no test on magnets, and in our tests on 54 other crystals with direct gaps over 1.2 eV, it missed the refractive index measured below the gap by 3% on average."}, "notes": ["In a magnet one shift for all transitions is crude, and those within an ion's own shell, which colour many such crystals, are missing. Its magnetic order, with its orbitals, has less symmetry than the given structure, and so adds to any difference between polarisations. Domains, or warmth, would average that part out.", "The onsets share the error of HSE06's gap. In our tests on 44 magnetic insulators of 3d metals, HSE06 missed the measured gap, mostly an edge of absorption, by 0.7 eV on average, and was usually too wide.", "The remaining notes are on the crystal's structure and ground state.", "A non-collinear magnetic order, of which none was calculated, may be lower.", "In our tests on oxides, the gap in r²SCAN with a U missed measured ones by 0.5 eV on average, and was about as often too wide as too narrow.", "r²SCAN+U can choose the wrong magnetic order, or give one to a crystal that really has none."], "values": {"refractive_index_at_long_wavelengths": 2.21, "electronic_permittivity": 4.91, "refractive_index_at_589_nm": 2.32, "refractive_index_at_589_nm_by_polarisation": {"along a": 2.35, "along b": 2.25, "along c": 2.36}, "birefringence_at_long_wavelengths": 0.083, "birefringence_at_589_nm": 0.107, "abbe_number": null, "onset_of_direct_absorption_at_1_per_μm_eV": 3.13, "onset_above_band_gap_eV": 0.42, "onset_of_direct_absorption_at_10_per_μm_eV": 3.33, "direct_absorption_at_589_nm_per_μm": 0, "efficiency_of_an_ideal_solar_cell_0.5_μm_thick_by_direct_absorption_percent": 4.0}, "structure": {"cell": {"a": 5.752, "b": 5.827, "c": 8.206}, "sites": [["Li", "4e", 0, 0.25, 0.6173], ["Mn", "4c", 0.25, 0.25, 0.25], ["Cr", "4a", 0, 0, 0], ["O", "8h", 0, 0.0307, 0.242], ["O", "8i", 0.2305, 0.25, 0.0193]], "relaxed_in": "r²SCAN+U (U = 1.7 eV on Mn and 1 eV on Cr)", "starting_structure": "a calculated one from the Alexandria database"}, "ground_state": {"method": "r²SCAN+U", "program": "dft", "energy_above_hull_meV_per_atom": 0, "magnetic_order": "antiferromagnetic"}, "notes_on_the_results": {"notes": ["Every transition is moved up by 1.35 eV, which makes the least direct gap 2.75 eV, as in HSE06. The band gap in HSE06 is 2.71 eV, and without phonons nothing is absorbed between the two.", "The transition across r²SCAN+U's least direct gap is forbidden or nearly so: its Kane energy 2|p|²/m is under 0.01 eV. The first transition at that point whose mean Kane energy is 1 eV or more lies 2.63 eV higher.", "Direct absorption that is under 1 per μm, but can still matter in a thick piece, begins at the least direct gap of 2.75 eV.", "Some polarisation reaches 1 per μm at 3.12 eV, and at 3.23 eV all of them do, a spread of 0.11 eV. By axis, it is first reached at 3.13 eV along a, 3.12 eV along b and 3.23 eV along c.", "Up to 10 eV, the mean ε₂, smoothed by 0.1 eV, has peaks of 2.6 at 3.9 eV, 6.3 at 5.7 eV, 7.2 at 7.6 eV and 6.0 at 8.5 eV.", "The mean index rises by 0.0983 from 656 to 486 nm, for an Abbe number of 13.4, which doesn't count, since the crystal absorbs at or near those wavelengths.", "Sunlight (AM1.5G) offers 3.9 mA/cm² above the band gap of 2.71 eV, of which a film 500 nm thick on a mirror, with no reflection at its front, absorbs 1.8. With only the radiative loss of a perfect absorber with that gap, a film's efficiency would be 4.0%."]}, "run_times": {"this_property": ["HSE06 single point with band energies (28 atoms, 24 k-points, bands at 5 k-points, spin-polarised): 39 s on 16 vCPUs (AMD EPYC).", "r²SCAN+U single point with independent-particle optics (28 atoms, 150 k-points, 75-point k-mesh for the optics, 220 bands, k·p interpolation between the k-points, spin-polarised): 84 s on 16 vCPUs (AMD EPYC).", "r²SCAN+U single point with independent-particle optics (28 atoms, 150 k-points, 1 k-point for the optics, 74 empty bands, spin-polarised): 99 s on 16 vCPUs (Intel Xeon).", "Together these used 59 vCPU-minutes."]}}